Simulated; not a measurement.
{"formula": "NaPr(SeO4)2", "space_group": "P-1", "property": "point defect", "of": {"defect": "interstitial O"}, "method": {"name": "r²SCAN supercell at one k-point, searched from several starting structures in PBEsol, corrected for its size, and set against HSE06's band edges", "program": "VASP 6.6.1, with our DFT code for the band edges and the permittivity, and pydefect 0.10.1 for the correction"}, "notes": ["Charges from +2 to −2 were calculated, in a supercell of 72 atoms whose images lie 9.7 Å apart. There, at one mean-value k-point, away from Γ, VASP relaxed 16 defect structures with PBEsol, and then, with r²SCAN, the best at each charge that the defect held. A relaxation stops, often at its first step in the second functional, once it is predicted to gain under 4 meV more in the first or 8 meV in the second, and that gain is counted. One that runs out of steps may have up to 50 meV left. The size correction (after Kumagai and Oba) uses a static permittivity of 6.9 to 9.5 by axis.", "Aligned by the mean electrostatic potential, HSE06's valence-band top lies 0.84 eV below r²SCAN's, and its conduction-band bottom 0.49 eV above r²SCAN's, whose gap is 4.45 eV with the supercell's settings. The 4f electrons of Pr are held in the core, so any band edge, level or trapping that they would bring is left out. Unless it is said below, a deep level stays put while those edges move, so its depth changes by that edge's shift.", "A real Pr ion may take a hole itself, and turn tetravalent, so a state or level that has holes on other atoms may not be real.", "The remaining notes are on the crystal's structure and ground state.", "Pr is calculated as trivalent, with its 4f electrons held in the core, so their moment and levels are left out. Its PAW file is pslibrary's, regenerated with an added f projector that was set by agreement with VASP.", "Pr's filled 4f level can really lie above the anions' bands, and narrow the gap greatly.", "The gap in r²SCAN is usually too narrow, unless a real 4f level lies inside it."], "caution": "Some of these results are doubtful; see the notes after them.", "structure": {"cell": {"a": 6.611, "b": 7.158, "c": 7.382, "alpha": 80.85, "beta": 82.91, "gamma": 89.58}, "sites": [["Na", "2i", 0.0723, 0.1915, 0.2171], ["Pr", "2i", 0.3566, 0.694, 0.3009], ["Se", "2i", 0.1339, 0.3146, 0.7162], ["Se", "2i", 0.4274, 0.7856, 0.7883], ["O", "2i", 0.0058, 0.8534, 0.3381], ["O", "2i", 0.0327, 0.5161, 0.2613], ["O", "2i", 0.2575, 0.2443, 0.8932], ["O", "2i", 0.2725, 0.7972, 0.9784], ["O", "2i", 0.2859, 0.7865, 0.6201], ["O", "2i", 0.3213, 0.3871, 0.5481], ["O", "2i", 0.4096, 0.0356, 0.2593], ["O", "2i", 0.4358, 0.4052, 0.1812]], "relaxed_in": "r²SCAN", "starting_structure": "a calculated one from the Materials Project"}, "values": {"host_band_gap_eV": 5.78, "stable_charges": [2, 1, 0, -1, -2], "transition_levels": [{"charges": "+2/+1", "above_valence_band_eV": 0.44, "below_conduction_band_eV": 5.34}, {"charges": "+1/0", "above_valence_band_eV": 2.26, "below_conduction_band_eV": 3.52}, {"charges": "0/-1", "above_valence_band_eV": 2.55, "below_conduction_band_eV": 3.23}, {"charges": "-1/-2", "above_valence_band_eV": 3.42, "below_conduction_band_eV": 2.36}], "formation_energy_with_fermi_level_at_valence_band_top_eV": {"+2": 0.15, "+1": 0.59, "0": 2.86, "-1": 5.4, "-2": 8.82}, "formation_energy_with_fermi_level_in_mid_gap_eV": 2.51, "growth_for_these_energies": {"chemical_potentials_from_elements_at_0_K_eV": {"O": -0.5}, "in_equilibrium_with": ["solid Na₂SeO₄ from the Materials Project", "solid Pr₂(SeO₃)₃ from the Materials Project"]}, "unpaired_electrons": {"+2": 0, "+1": 1, "0": 0, "-1": 1, "-2": 0}, "capture_of_a_carrier": {"charge_before": 0, "captures": "electron", "zero_phonon_line_eV": 3.23, "relaxation_energy_eV": 3.15, "mean_phonon_energy_meV": null, "huang_rhys_factor": null, "classical_barrier_to_nonradiative_capture_eV": null, "emission_peak_if_radiative_eV": null, "emission_width_at_300_K_eV": null}}, "ground_state": {"method": "r²SCAN", "program": "our DFT code", "energy_above_hull_meV_per_atom": 0, "magnetic_order_without_4f_moments": "none"}, "notes_on_the_results": {"notes": ["At a charge of −2, it has 1 Se at 1.75 Å, 2 Na at 2.28 to 2.36 Å and 1 Pr at 2.52 Å, and one O atom has moved 1.2 Å away from it. At a charge of −1, with one unpaired electron and 92% of the atoms' spin on two O, it has 1 Se at 1.80 Å, 1 O at 2.09 Å, 1 Na at 2.29 Å and 1 Pr at 2.55 Å, and one O atom has moved 1.1 Å away from it. At a charge of 0, it has 1 O at 1.45 Å. At a charge of +1, with one unpaired electron and 93% of the atoms' spin on two O, it has 1 O at 1.32 Å. At a charge of +2, it has 2 O at 1.40 to 1.50 Å.", "By these energies the crystal can't form from O₂ at 1000 K and 1 bar (−1.10 eV for O), so the growth that needs the least of that gas is taken, whether or not it is the best. The competing phases have Pr only as trivalent, so a real phase with another valence could raise the defect's least cost. From its element at 0 K, whatever else that would form, it costs 0.50 eV less.", "At a charge of 0 the defect can capture an electron from the conduction-band bottom, which frees 3.23 eV. The atoms then rearrange, by 9.7 amu^½ Å in mass-weighted distance, and give 3.15 eV to phonons, so the emission peaks at 0.09 eV. Of that relaxation, 0.29 eV is the correction for the cell's size, mostly for the ions' polarisation beyond it. The motion and its forces are only those within the cell. An atom moves by 1.5 Å or more, so that distance is too long if a like site lies nearer. By the forces that set off that motion, the phonons' mean energy is 30 meV, and so the Huang–Rhys factor is 106. That makes the band 0.72 eV wide at half its height in the cold, and 1.00 eV at 300 K. The two states' parabolas cross 0.00 eV up, which is the classical barrier to capture without light. Any error in HSE06's gap passes into these energies. One pair of parabolas doesn't describe so long a move, so the phonons' energy, the Huang–Rhys factor and the barrier can't be trusted. By these energies so much of what the capture frees goes to phonons that it would hardly give light, so its peak and width are only for information. The electron is taken from its band's edge, though by this method it first traps itself in this crystal, by 1.74 eV, which would lower the zero-phonon line by as much. In our tests in GaN, this method's emission peaks were 0.15 to 0.9 eV too low.", "With the Fermi level less than 1.37 eV below the conduction-band bottom its energy is below zero, so it would form until it had pushed the Fermi level back.", "The level (+2/+1) lies inside r²SCAN's own valence band, and would leave the gap if it moved with that edge to HSE06's. By this method, the last hole at a charge of +2 is bound hardly more deeply, if at all, than one that traps itself in the perfect crystal, which gains 0.90 eV with its self-interaction avoided. So it may belong or pass to the host, and that charge may not be stable. Each charge's spin was chosen at a k-point that splits degenerate levels, and in PBEsol unless another came close there, so a higher one may be the true one. Only its likeliest places were calculated, so a lower one may have been missed. Only the nearest neighbours are listed, so longer bonds may be left out. HSE06 often makes so wide a gap too narrow, by a few tenths of an eV or, in the widest, by over 2 eV, so levels may lie further from one edge or both than is given, and one just inside the true gap may be missed. The edges' error also passes into the formation energies of charged states, and of those with a shallow or localised carrier."], "on_the_method": {"known_error": "This sort of defect wasn't checked systematically, but donors' levels deeper than 0.1 eV were 0.4 eV from measured ones on average, and anion vacancies' 0.6 eV; formation energies were 0.5 eV off for Schottky and Frenkel pairs, nearly all in halides, and a like calculation of neutral oxygen vacancies was 0.8 eV off."}}, "run_times": {"this_property": ["Our DFT code, r²SCAN single point (24 atoms, 36 k-points): 24 s on 4 vCPUs (AMD EPYC).", "Our DFT code, HSE06 single point (24 atoms, 16 k-points): 1.8 min on 16 vCPUs (AMD EPYC).", "Our DFT code, r²SCAN single point with band energies (24 atoms, 60 k-points, bands at 4 k-points): 10 s on 16 vCPUs (AMD EPYC).", "Our DFT code, r²SCAN DFPT Γ-point phonons, permittivity and Born charges with their ground state (24 atoms, 36 k-points, 4×4×4 k-mesh for the field's response in a reduced basis): 30 min on 16 vCPUs (AMD EPYC).", "pydefect, finite-size charge corrections, 17 runs: 2 to 3 s each on 4 vCPUs (AMD EPYC), summing to 41 s.", "Its runs, timed or not, include those on the perfect crystal, and any on an element, but not those behind its hull of competing phases."]}}